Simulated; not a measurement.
{"formula": "C5H7CdCl2NO2", "space_group": "P2_12_12_1", "property": "Bader charges", "method": {"name": "r²SCAN+rVV10, with Bader's analysis of the density", "program": "our DFT code", "known_error": "In our tests on over 100 crystals, our DFT code's and VASP's mean charges of an element differed by 0.01 e in the median, and by about 0.3 e at most, in perchlorates, where our DFT code's match a calculation with all the electrons."}, "notes": ["Sites are numbered by element in the order of the structure's list, and are given only where an element's atoms differ by 0.05 e or more.", "A Bader charge is not an oxidation state: in a salt it's usually smaller, and in an alloy it also counts how the atoms share the space.", "Our own script averages the atoms' charges, and gives any maximum of the density on a bond between two like atoms of a non-metal or metalloid to those atoms.", "The remaining notes are on the crystal's structure and ground state.", "The gap in r²SCAN+rVV10 is typically 20 to 30% too narrow, by our tests."], "structure": {"cell": {"a": 6.221, "b": 7.365, "c": 19.024}, "sites": [["N", "4a", 0.131, 0.0876, 0.3653], ["H", "4a", 0.0012, 0.715, 0.4547], ["H", "4a", 0.0362, 0.5588, 0.2583], ["H", "4a", 0.0622, 0.8274, 0.3325], ["H", "4a", 0.0523, 0.9313, 0.5555], ["H", "4a", 0.1328, 0.3831, 0.2923], ["H", "4a", 0.1523, 0.2519, 0.5286], ["H", "4a", 0.2021, 0.3438, 0.4018], ["Cd", "4a", 0.006, 0.4241, 0.7501], ["C", "4a", 0.0462, 0.8552, 0.4462], ["C", "4a", 0.0769, 0.9137, 0.378], ["C", "4a", 0.0731, 0.9755, 0.5016], ["C", "4a", 0.1298, 0.1542, 0.4867], ["C", "4a", 0.158, 0.2083, 0.4181], ["O", "4a", 0.1493, 0.5157, 0.2904], ["O", "4a", 0.1618, 0.1416, 0.2992], ["Cl", "4a", 0.0685, 0.6771, 0.6561], ["Cl", "4a", 0.1598, 0.1721, 0.6692]], "relaxed_in": "r²SCAN+rVV10", "starting_structure": "a measured one from the Crystallography Open Database"}, "values": {"mean_charges_e": {"N": -0.76, "H": 0.27, "Cd": 1.27, "C": 0.19, "O": -0.98, "Cl": -0.67}, "charges_of_unlike_sites_e": {"H1": 0.09, "H2": 0.63, "H3": 0.15, "H4": 0.12, "H5": 0.63, "H6": 0.11, "H7": 0.14, "C1": 0.03, "C2": 0.47, "C3": -0.02, "C4": 0.01, "C5": 0.43, "O1": -1.25, "O2": -0.71}, "mean_basin_volumes_Å3": {"N": 9.6, "H": 5.0, "Cd": 15.3, "C": 11.3, "O": 15.5, "Cl": 31.2}}, "ground_state": {"method": "r²SCAN+rVV10", "program": "our DFT code", "energy_above_hull_meV_per_atom": 251, "magnetic_order": "none"}, "notes_on_the_results": {"notes": ["The basins leave out 4% of the cell, where the density is under 0.001 electrons per bohr³."]}, "run_times": {"this_property": ["Our DFT code, r²SCAN+rVV10 single point with Bader charges (72 atoms, 50 k-points): 62 s on 16 vCPUs (AMD EPYC)."]}}